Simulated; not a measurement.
{"formula": "BaCu2GeSe4", "space_group": "P3_121", "property": "infrared spectrum", "method": {"name": "r²SCAN+rVV10, from the harmonic vibrations at Γ and the Born charges, with the response to a field in r²SCAN", "program": "dft", "known_error": "In our tests of r²SCAN on 200 measured infrared and Raman lines of 41 crystals, half of the frequencies were within 1.6% and nine in ten within 7%, soft ones worst, but no intensity was compared with a measurement."}, "notes": ["By symmetry, the optical modes are 11A1, seen in Raman spectra alone; 12A2, seen in infrared spectra alone; and 23E, seen in both Raman and infrared spectra.", "Only a few kinds of bond are examined in naming a mode's motion, so it may also stretch others.", "The lines are at their harmonic, transverse frequencies. Stability away from Γ wasn't calculated. Intensities are areas, averaged over directions and for a mole of the formula as it's written. A relative one has the largest as 100, and is null where symmetry forbids the line. Brackets give the direction of the field that is absorbed. Only the main shares of the kinetic energy are given.", "The remaining notes are on the crystal's structure and ground state.", "r²SCAN+rVV10 puts Cu's and Ag's filled d levels too high, so such a compound's gap is typically 0.6 to 1.1 eV too narrow, and can close."], "caution": "Some of these results are doubtful; see the notes after them.", "structure": {"cell": {"a": 6.493, "c": 16.159}, "sites": [["Ba", "3a", 0.4508, 0, "1/3"], ["Cu", "6c", 0.0752, 0.4289, 0.4217], ["Ge", "3b", 0.2866, 0, "5/6"], ["Se", "6c", 0.0372, 0.5317, 0.0517], ["Se", "6c", 0.1054, 0.7706, 0.4965]], "relaxed_in": "r²SCAN+rVV10", "starting_structure": "a calculated one from the Materials Project"}, "values": {"infrared_active_lines": 35, "strongest_line_cm-1": 262, "its_intensity_km_per_mol": 117, "total_intensity_km_per_mol": 1007, "highest_polar_longitudinal_frequency_cm-1": 283, "lines": [{"frequency_cm-1": 38, "symmetry": "A1", "relative_intensity": null, "raman_active": true, "kinetic_energy": "Se 39%, Ba 30%, Cu 23%"}, {"frequency_cm-1": 42, "symmetry": "E (⊥ c)", "relative_intensity": 0, "raman_active": true, "kinetic_energy": "Se 45%, Cu 24%, Ba 23%"}, {"frequency_cm-1": 43, "symmetry": "A2 (∥ c)", "relative_intensity": 1, "raman_active": false, "kinetic_energy": "Se 45%, Ba 35%, Cu 20%"}, {"frequency_cm-1": 51, "symmetry": "A2 (∥ c)", "relative_intensity": 0, "raman_active": false, "kinetic_energy": "Se 49%, Cu 21%, Ba 20%"}, {"frequency_cm-1": 55, "symmetry": "A1", "relative_intensity": null, "raman_active": true, "kinetic_energy": "Ba 49%, Se 31%, Cu 16%"}, {"frequency_cm-1": 56, "symmetry": "E (⊥ c)", "relative_intensity": 3, "raman_active": true, "kinetic_energy": "Se 34%, Ba 33%, Cu 30%"}, {"frequency_cm-1": 64, "symmetry": "E (⊥ c)", "relative_intensity": 0, "raman_active": true, "kinetic_energy": "Cu 53%, Se 27%, Ba 18%"}, {"frequency_cm-1": 69, "symmetry": "E (⊥ c)", "relative_intensity": 12, "raman_active": true, "kinetic_energy": "Ba 37%, Cu 36%, Se 23%"}, {"frequency_cm-1": 71, "symmetry": "A1", "relative_intensity": null, "raman_active": true, "kinetic_energy": "Cu 75%, Se 23%"}, {"frequency_cm-1": 77, "symmetry": "E (⊥ c)", "relative_intensity": 0, "raman_active": true, "kinetic_energy": "Se 39%, Cu 30%, Ge 16%"}, {"frequency_cm-1": 81, "symmetry": "A1", "relative_intensity": null, "raman_active": true, "kinetic_energy": "Cu 63%, Se 22%"}, {"frequency_cm-1": 84, "symmetry": "E (⊥ c)", "relative_intensity": 0, "raman_active": true, "kinetic_energy": "Cu 47%, Se 36%, Ge 15%"}, {"frequency_cm-1": 87, "symmetry": "A2 (∥ c)", "relative_intensity": 0, "raman_active": false, "kinetic_energy": "Ba 48%, Se 22%, Cu 17%"}, {"frequency_cm-1": 88, "symmetry": "E (⊥ c)", "relative_intensity": 2, "raman_active": true, "kinetic_energy": "Cu 49%, Se 31%, Ge 18%"}, {"frequency_cm-1": 89, "symmetry": "E (⊥ c)", "relative_intensity": 9, "raman_active": true, "kinetic_energy": "Se 41%, Ba 39%, Cu 19%"}, {"frequency_cm-1": 92, "symmetry": "A2 (∥ c)", "relative_intensity": 2, "raman_active": false, "kinetic_energy": "Cu 48%, Se 31%, Ge 16%"}, {"frequency_cm-1": 98, "symmetry": "A1", "relative_intensity": null, "raman_active": true, "kinetic_energy": "Se 89%"}, {"frequency_cm-1": 111, "symmetry": "E (⊥ c)", "relative_intensity": 1, "raman_active": true, "kinetic_energy": "Se 61%, Ba 28%"}, {"frequency_cm-1": 117, "symmetry": "A2 (∥ c)", "relative_intensity": 38, "raman_active": false, "kinetic_energy": "Cu 47%, Se 22%, Ba 18%"}, {"frequency_cm-1": 121, "symmetry": "E (⊥ c)", "relative_intensity": 35, "raman_active": true, "kinetic_energy": "Cu 33%, Se 31%, Ba 26%"}, {"frequency_cm-1": 125, "symmetry": "E (⊥ c)", "relative_intensity": 34, "raman_active": true, "kinetic_energy": "Se 72%, Ba 18%"}, {"frequency_cm-1": 131, "symmetry": "E (⊥ c)", "relative_intensity": 20, "raman_active": true, "kinetic_energy": "Cu 50%, Se 33%"}, {"frequency_cm-1": 131, "symmetry": "A2 (∥ c)", "relative_intensity": 0, "raman_active": false, "kinetic_energy": "Se 58%, Ba 25%, Cu 16%"}, {"frequency_cm-1": 132, "symmetry": "A2 (∥ c)", "relative_intensity": 30, "raman_active": false, "kinetic_energy": "Cu 61%, Se 28%", "motion": "stretches Cu–Se"}, {"frequency_cm-1": 134, "symmetry": "E (⊥ c)", "relative_intensity": 0, "raman_active": true, "kinetic_energy": "Se 50%, Cu 37%"}, {"frequency_cm-1": 134, "symmetry": "A1", "relative_intensity": null, "raman_active": true, "kinetic_energy": "Se 78%, Ba 19%"}, {"frequency_cm-1": 145, "symmetry": "E (⊥ c)", "relative_intensity": 74, "raman_active": true, "kinetic_energy": "Se 67%"}, {"frequency_cm-1": 150, "symmetry": "A2 (∥ c)", "relative_intensity": 37, "raman_active": false, "kinetic_energy": "Se 61%, Ba 19%, Ge 16%"}, {"frequency_cm-1": 152, "symmetry": "E (⊥ c)", "relative_intensity": 0, "raman_active": true, "kinetic_energy": "Se 48%, Cu 36%", "motion": "stretches Cu–Se"}, {"frequency_cm-1": 155, "symmetry": "A1", "relative_intensity": null, "raman_active": true, "kinetic_energy": "Cu 52%, Se 36%", "motion": "stretches Cu–Se"}, {"frequency_cm-1": 168, "symmetry": "E (⊥ c)", "relative_intensity": 26, "raman_active": true, "kinetic_energy": "Se 84%", "motion": "stretches Cu–Se"}, {"frequency_cm-1": 174, "symmetry": "A2 (∥ c)", "relative_intensity": 12, "raman_active": false, "kinetic_energy": "Se 88%", "motion": "stretches Cu–Se"}, {"frequency_cm-1": 179, "symmetry": "A1", "relative_intensity": null, "raman_active": true, "kinetic_energy": "Se 78%, Cu 22%", "motion": "stretches Cu–Se"}, {"frequency_cm-1": 182, "symmetry": "E (⊥ c)", "relative_intensity": 1, "raman_active": true, "kinetic_energy": "Se 77%, Cu 21%", "motion": "stretches Cu–Se"}, {"frequency_cm-1": 186, "symmetry": "A1", "relative_intensity": null, "raman_active": true, "kinetic_energy": "Se 65%, Cu 34%", "motion": "stretches Cu–Se"}, {"frequency_cm-1": 192, "symmetry": "E (⊥ c)", "relative_intensity": 65, "raman_active": true, "kinetic_energy": "Se 62%, Cu 36%", "motion": "stretches Cu–Se"}, {"frequency_cm-1": 200, "symmetry": "A2 (∥ c)", "relative_intensity": 36, "raman_active": false, "kinetic_energy": "Se 58%, Cu 38%", "motion": "stretches Cu–Se"}, {"frequency_cm-1": 200, "symmetry": "E (⊥ c)", "relative_intensity": 0, "raman_active": true, "kinetic_energy": "Se 79%, Cu 19%", "motion": "stretches Cu–Se"}, {"frequency_cm-1": 201, "symmetry": "E (⊥ c)", "relative_intensity": 15, "raman_active": true, "kinetic_energy": "Se 79%, Cu 20%", "motion": "stretches Cu–Se"}, {"frequency_cm-1": 205, "symmetry": "A1", "relative_intensity": null, "raman_active": true, "kinetic_energy": "Se 96%"}, {"frequency_cm-1": 262, "symmetry": "A2 (∥ c)", "relative_intensity": 100, "raman_active": false, "kinetic_energy": "Ge 53%, Se 46%", "motion": "stretches Ge–Se"}, {"frequency_cm-1": 263, "symmetry": "E (⊥ c)", "relative_intensity": 99, "raman_active": true, "kinetic_energy": "Ge 53%, Se 47%", "motion": "stretches Ge–Se"}, {"frequency_cm-1": 266, "symmetry": "A2 (∥ c)", "relative_intensity": 32, "raman_active": false, "kinetic_energy": "Ge 57%, Se 43%", "motion": "stretches Ge–Se"}, {"frequency_cm-1": 273, "symmetry": "E (⊥ c)", "relative_intensity": 72, "raman_active": true, "kinetic_energy": "Ge 55%, Se 44%", "motion": "stretches Ge–Se"}, {"frequency_cm-1": 274, "symmetry": "A1", "relative_intensity": null, "raman_active": true, "kinetic_energy": "Ge 57%, Se 43%", "motion": "stretches Ge–Se"}, {"frequency_cm-1": 277, "symmetry": "E (⊥ c)", "relative_intensity": 99, "raman_active": true, "kinetic_energy": "Ge 58%, Se 42%", "motion": "stretches Ge–Se"}]}, "ground_state": {"method": "r²SCAN+rVV10", "program": "dft", "energy_above_hull_meV_per_atom": 10, "magnetic_order": "none"}, "notes_on_the_results": {"notes": ["The second strongest line, at 277 cm⁻¹, is 99% as strong as the strongest, so a small error could make them change places.", "The Born charges, as means over directions and each element's atoms, are 2.78 for Ba, 0.83 for Cu, 2.63 for Ge and −1.77 for Se. A line's dipole needn't follow from the mean Born charges, since their principal values run from 2.23 to 3.47 for Ba, from 2.17 to 3.34 for Ge and from −2.27 to −1.40 for Se."]}, "run_times": {"this_property": ["r²SCAN+rVV10 finite-difference Γ-point phonons with their ground state (24 atoms, 50 k-points): 19 s on one H100 GPU.", "r²SCAN DFPT permittivity and Born charges with their ground state (24 atoms, 50 k-points, 147-point k-mesh for the density and further k-points of its own for the field's response): 13 s on one H100 GPU.", "Together these used 32 s of an H100."]}}